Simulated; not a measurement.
{"series": "Loss of OH from B(OH)ₙMe₃₋ₙ as a radical, in the gas", "what_changes": "the number of OH ligands, n", "about": "These values are gathered from the members' own records, and the series may have further members that aren't given here. A pair of members is compared in the methods that have both. The methods disagree on it if two put it in opposite orders, each by more than any stated margin, and it's otherwise too close to tell if one is within that margin. Signs are counted likewise. A percentage is null where the mean size is within the margin. Agreement between methods doesn't show that they're right.", "quantities": [{"quantity": "the reaction's enthalpy at 298 K, in kJ/mol", "methods_and_checks": ["Single points, in Gaussian bases, on PBE0-D3(BJ) structures, with shared vibrational and spin–orbit terms. CCSD(T) is in a triple-zeta basis, with MP2's correction to quadruple zeta. A member may never have been made. The check that follows covers only the members that are marked as within it. On 36 measured main-group bond enthalpies (nearly all to H, halogens or alkyls, and none of them to Ga or In), ωB97M-V is off by a mean of 10 kJ/mol (3.1%), and passes the marks that were set beforehand."], "members": [{"member": "BMe2(OH)", "ωB97M-V": 626.6, "PBE0-D3(BJ)": 604.7, "r²SCAN-D4": 596.5, "ωB97M(2)": 627.2, "CCSD(T)": 622.6}, {"member": "BMe(OH)2", "ωB97M-V": 619.6, "PBE0-D3(BJ)": 598.5, "r²SCAN-D4": 591.6, "ωB97M(2)": 618.5, "CCSD(T)": 614.8}, {"member": "B(OH)3", "ωB97M-V": 617.7, "PBE0-D3(BJ)": 596.8, "r²SCAN-D4": 589.1, "ωB97M(2)": 615.5, "CCSD(T)": 613.5}], "agreement": {"margin": 4.0, "all methods": {"on_each_member's_sign": {"agree": 3, "disagree": 0}, "on_each_pair's_order": {"agree": 2, "disagree": 0, "too_close_to_tell": 1}}, "PBE0-D3(BJ) against ωB97M-V": {"on_each_member's_sign": {"agree": 3, "disagree": 0}, "on_each_pair's_order": {"agree": 2, "disagree": 0, "too_close_to_tell": 1}, "mean_difference": -21.3, "mean_absolute_difference_as_percent_of_the_mean_size": 3.4, "mean_absolute_difference_in_changes_between_members_as_percent_of_their_mean_size": 11.2}, "r²SCAN-D4 against ωB97M-V": {"on_each_member's_sign": {"agree": 3, "disagree": 0}, "on_each_pair's_order": {"agree": 2, "disagree": 0, "too_close_to_tell": 1}, "mean_difference": -28.9, "mean_absolute_difference_as_percent_of_the_mean_size": 4.7, "mean_absolute_difference_in_changes_between_members_as_percent_of_their_mean_size": 23.6}, "ωB97M(2) against ωB97M-V": {"on_each_member's_sign": {"agree": 3, "disagree": 0}, "on_each_pair's_order": {"agree": 2, "disagree": 0, "too_close_to_tell": 1}, "mean_difference": -0.9, "mean_absolute_difference_as_percent_of_the_mean_size": 0.2, "mean_absolute_difference_in_changes_between_members_as_percent_of_their_mean_size": 31.5}, "CCSD(T) against ωB97M-V": {"on_each_member's_sign": {"agree": 3, "disagree": 0}, "on_each_pair's_order": {"agree": 2, "disagree": 0, "too_close_to_tell": 1}, "mean_difference": -4.33, "mean_absolute_difference_as_percent_of_the_mean_size": 0.7, "mean_absolute_difference_in_changes_between_members_as_percent_of_their_mean_size": 9.0}}}, {"quantity": "the length of the bond that breaks, in Å", "methods_and_checks": ["Relaxed in PBE0-D3(BJ), in the DFT code. On 33 measured gas-phase bond lengths, PBE0-D3(BJ) is off by a mean of 0.009 Å (0.5%), and passes the marks that were set beforehand."], "members": [{"member": "BMe2(OH)", "PBE0-D3(BJ)": 1.365}, {"member": "BMe(OH)2", "PBE0-D3(BJ)": 1.373}, {"member": "B(OH)3", "PBE0-D3(BJ)": 1.366}]}]}